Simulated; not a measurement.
{"formula": "Ho2FeC4", "space_group": "Ibam", "property": "surface energy and work function", "of": {"face": "(0 1 1)", "termination": "C, with HoC at 0.26 Å beneath it as cut"}, "method": {"name": "r²SCAN on a slab", "program": "our DFT code", "known_error": "In our r²SCAN tests on four faces of Fe and Ni, work functions were 0.25 to 1.0 eV too low, and Fe's mean surface energy matched measurement; other magnets' are untested."}, "notes": ["The slab was started in the crystal's magnetic order, and no other was tried at the face.", "The surface stress is rough: in our test on one face of a metal, it went from 0.8 to 1.9 N/m with the mesh and the thickness.", "The moments are sizes, for each element's outermost atoms, however deep those lie. Each is within a sphere whose radius is about 0.4 of its atom's shortest bond, so a change in that bond at the face changes the value by that alone.", "The cut breaks 30.0 Ho–C (2.49 to 2.89 Å), 17.5 Ho–Ho (3.41 to 3.71 Å), 5.0 Fe–C (1.90 Å), 5.0 Ho–Fe (3.15 Å) and 2.5 Fe–Fe (2.49 Å) bonds per nm², for the two new faces together.", "The slab is bare and stoichiometric. A learned potential (PET-OMat) chose its cut and starting positions, from which r²SCAN relaxed it. A reconstruction may have been missed, and no other thickness was tried.", "The remaining notes are on the crystal's structure and ground state.", "Ho is calculated as trivalent, with its 4f electrons held in the core, so their moment and levels are left out. Its PAW file is pslibrary's, regenerated with an added f projector that was set by agreement with VASP."], "caution": "The crystal's structure or ground state is in some doubt; see the notes after the results.", "structure": {"cell": {"a": 7.434, "b": 9.533, "c": 4.981}, "sites": [["Ho", "8j", 0.157, 0.3557, 0], ["Fe", "4a", 0, 0, 0.25], ["C", "8j", 0.1619, 0.6289, 0], ["C", "8j", 0.166, 0.0779, 0]], "relaxed_in": "r²SCAN", "starting_structure": "a calculated one from the Materials Project", "slab": {"atoms": 84, "thickness_A": 13.2, "surface_cell": {"a": 6.54, "b": 12.38, "gamma": 81.1}}}, "values": {"surface_energy_J_per_m2": 1.74, "work_function_eV": 3.18, "tensile_surface_stress_averaged_over_directions_N_per_m": -0.2, "outer_atoms_move_out_from_slab_middle_A": {"C": -0.2}, "moment_within_spheres_of_topmost_atoms_μB": {"Fe": 1.99}, "their_moment_within_spheres_in_the_crystal_μB": {"Fe": 0.53}}, "ground_state": {"method": "r²SCAN", "program": "our DFT code", "energy_above_hull_meV_per_atom": 0, "magnetic_order_without_4f_moments": "antiferromagnetic"}, "notes_on_the_results": {"notes": ["The remaining notes are on the crystal's structure and ground state.", "DFT often gives a metal weak moments, outside its 4f shells, that the real one lacks, so this one's may not be real."]}, "run_times": {"this_property": ["The learned potential PET-OMat, first guess at the structure, which DFT may not use (28 atoms): 9 s on 4 vCPUs (AMD EPYC).", "The learned potential PET-OMat, screening and relaxations of candidate slabs, 4 runs: from 2.2 min (at most 96 atoms, 1 face) to 6.7 min (at most 96 atoms, 8 faces) on 16 vCPUs (AMD EPYC), summing to 17 min.", "Our DFT code, r²SCAN relaxation in a fixed cell, 4 runs (spin-polarised, cell with vacuum): from 1.7 min (84 atoms, 24 k-points, 6 steps) to 9.4 min (84 atoms, 18 k-points, 9 steps) on 16 vCPUs, summing to 15 min.", "Our DFT code, r²SCAN single point, 6 runs (spin-polarised): from 94 s (28 atoms, 726 k-points) to 9.3 min (84 atoms, 45 k-points, cell with vacuum) on 16 vCPUs, summing to 22 min.", "Our DFT code, r²SCAN single point with band energies (28 atoms, 121 k-points, bands at 26 k-points, spin-polarised, cell with vacuum): 2.2 min on 16 vCPUs (AMD EPYC).", "Together these used 15 vCPU-hours.", "These runs were for 3 cuts of its faces together."]}}